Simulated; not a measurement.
{"formula": "C9H14O6", "space_group": "P2_1", "property": "orbital make-up of the electronic states", "method": {"name": "r²SCAN+rVV10, with Löwdin's projections of the states", "program": "our DFT code", "known_error": "In our tests on 61 crystals, our DFT code and VASP agreed within 0.05 eV on a centre and 1 point on a share nine times in ten, but another choice of orbitals often changes a share by 10 to 60% of itself, and typically moves a centre by 0.1 eV, or by 0.3 for an early metal's d and 0.7 for a metal's p."}, "notes": ["Our DFT code projects the states on free atoms' orbitals, made orthogonal by Löwdin's method, and our own script averages over energy, so counts and shares are approximate.", "A shell's centre is the mean energy of the middle 80% of its filled states, over all its element's atoms, and its marks are the means around their 10% and 90% points. Its count includes its share of the bonds, so a formally empty shell has one too.", "What a shell has below the lowest energy that is counted, as in the 2s bands of N, O and F, is left out, so its count can be short.", "Energies are from the valence-band top, and states are counted down to −12 eV. A shell may have gaps between its marks, so its centre is a mean and needn't be a level. Weight in a distant band can pull a mark far out, and the centre too.", "The shares of the highest filled and the lowest empty state are means over any states that are degenerate with them. Those within 0.3 eV can differ, since a flatter band nearby can outweigh that state.", "The rest of the states lies in shells that aren't named, such as most elements' outer s, or in no orbital, as between the atoms.", "The remaining notes are on the crystal's structure and ground state.", "In a crystal of molecules, the gap in r²SCAN+rVV10 was typically 35 to 45% narrower than by G₀W₀ in our tests."], "values": {"filled_shells": {"C 2p": {"electrons_per_atom": 2.6, "centre_eV": -5.07, "lower_mark_eV": -8.9, "upper_mark_eV": -1.6}, "H 1s": {"electrons_per_atom": 0.6, "centre_eV": -5.39, "lower_mark_eV": -9.6, "upper_mark_eV": -1.8}, "O 2p": {"electrons_per_atom": 4.7, "centre_eV": -3.8, "lower_mark_eV": -8.2, "upper_mark_eV": -0.8}}, "shares_within_0.3_eV_of_the_valence_band_top_percent": {"O 2p": 62, "C 2p": 31, "H 1s": 5, "the rest": 3}, "shares_within_0.3_eV_of_the_conduction_band_bottom_percent": {"C 2p": 55, "O 2p": 33, "H 1s": 7, "the rest": 5}, "shares_of_the_highest_filled_state_percent": {"O 2p": 64, "C 2p": 29, "H 1s": 4, "the rest": 3}, "shares_of_the_lowest_empty_state_percent": {"C 2p": 54, "O 2p": 33, "H 1s": 8, "the rest": 6}}, "structure": {"cell": {"a": 8.691, "b": 5.028, "c": 10.39, "beta": 99.01}, "sites": [["C", "2a", 0.0365, 0, 0.3129], ["C", "2a", 0.0422, 0.2752, 0.3664], ["C", "2a", 0.177, 0.1087, 0.1215], ["C", "2a", 0.1764, 0.9452, 0.2453], ["C", "2a", 0.306, 0.1699, 0.4517], ["C", "2a", 0.3324, 0.0179, 0.3308], ["C", "2a", 0.3476, 0.1004, 0.1024], ["C", "2a", 0.3989, 0.5981, 0.7333], ["C", "2a", 0.4293, 0.1708, 0.2406], ["H", "2a", 0.0045, 0.1653, 0.9844], ["H", "2a", 0.0362, 0.8612, 0.3939], ["H", "2a", 0.073, 0.472, 0.7529], ["H", "2a", 0.1483, 0.3162, 0.1399], ["H", "2a", 0.177, 0.7346, 0.2197], ["H", "2a", 0.2252, 0.832, 0.76], ["H", "2a", 0.2781, 0.0349, 0.5269], ["H", "2a", 0.3558, 0.807, 0.9776], ["H", "2a", 0.3535, 0.6397, 0.6308], ["H", "2a", 0.3748, 0.2431, 0.0294], ["H", "2a", 0.3929, 0.8341, 0.364], ["H", "2a", 0.3829, 0.3857, 0.7511], ["H", "2a", 0.4067, 0.2889, 0.4914], ["H", "2a", 0.4271, 0.55, 0.1867], ["O", "2a", 0.069, 0.9277, 0.6441], ["O", "2a", 0.0703, 0.013, 0.0142], ["O", "2a", 0.1789, 0.3618, 0.4279], ["O", "2a", 0.3163, 0.7537, 0.8144], ["O", "2a", 0.3923, 0.8397, 0.0709], ["O", "2a", 0.4117, 0.4466, 0.2631]], "relaxed_in": "r²SCAN+rVV10", "starting_structure": "a measured one from the Crystallography Open Database"}, "ground_state": {"method": "r²SCAN+rVV10", "program": "our DFT code", "energy_above_hull_meV_per_atom": 189, "magnetic_order": "none"}, "notes_on_the_results": {"notes": ["The remaining notes are on the crystal's structure and ground state.", "Its volume ends 6% smaller than in the measured structure from which it began. The calculation leaves out thermal and zero-point expansion."]}, "run_times": {"this_property": ["Our DFT code, r²SCAN+rVV10 single point with density of states (58 atoms, 45 k-points, 462-point k-mesh for the density of states): 2.3 min on 16 vCPUs (AMD EPYC)."]}}